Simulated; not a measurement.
{"formula": "BaSr2Re2O9", "space_group": "R-3m", "property": "orbital make-up of the electronic states", "method": {"name": "r²SCAN, with Löwdin's projections of the states", "program": "our DFT code", "known_error": "In our tests on 61 crystals, our DFT code and VASP agreed within 0.05 eV on a centre and 1 point on a share nine times in ten, but another choice of orbitals often changes a share by 10 to 60% of itself, and typically moves a centre by 0.1 eV, or by 0.3 for an early metal's d and 0.7 for a metal's p."}, "notes": ["Our DFT code projects the states on free atoms' orbitals, made orthogonal by Löwdin's method, and our own script averages over energy, so counts and shares are approximate.", "A shell's centre is the mean energy of the middle 80% of its filled states, over all its element's atoms, and its marks are the means around their 10% and 90% points. Its count includes its share of the bonds, so a formally empty shell has one too.", "What a shell has below the lowest energy that is counted, as in the 2s bands of N, O and F, is left out, so its count can be short.", "Energies are from the Fermi level, and states are counted down to −12 eV, or −17 for Ba 5p. A shell may have gaps between its marks, so its centre is a mean and needn't be a level. Weight in a distant band can pull a mark far out, and the centre too.", "Densities of states are of both spins, and are converged to about 5%, except beside narrow peaks and in dips. Those at the Fermi level are averaged over about 0.1 eV, so beside a steep edge they take in its tail.", "The rest of the states lies in shells that aren't named, such as most elements' outer s, or in no orbital, as between the atoms. Most metals' empty p shells aren't projected on, so their neighbours' counts and shares take in part of that weight.", "The empty d shells of Ba and Sr are projected on for the shares, and not for the counts.", "The d shells of Ba and Sr are wide enough to take in part of the neighbours' states, so their weight at the Fermi level can be too high.", "These states are calculated without spin–orbit coupling, which would split Ba 5p and Re 5d.", "The remaining notes are on the crystal's structure and ground state.", "Without a U, r²SCAN can turn an insulating oxide or halide with moments into a metal.", "r²SCAN can give a metal moments that are too large, or that the real one lacks, and can choose the wrong order."], "caution": "The crystal's structure or ground state is in some doubt; see the notes after the results.", "structure": {"cell": {"a": 5.602, "c": 20.121}, "sites": [["Ba", "3a", 0, 0, 0], ["Sr", "6c", 0, 0, 0.2083], ["Re", "6c", 0, 0, 0.3942], ["O", "9e", 0.5, 0, 0], ["O", "18h", 0.1609, 0.8391, 0.5585]], "relaxed_in": "r²SCAN", "starting_structure": "a calculated one, made by putting other elements into a structure from the Materials Project or the Crystallography Open Database and relaxing it with the learned potential PET-OMat"}, "values": {"filled_shells": {"Ba 5p": {"electrons_per_atom": 5.9, "centre_eV": -12.29, "lower_mark_eV": -12.6, "upper_mark_eV": -9.5}, "Re 5d": {"electrons_per_atom": 4.1, "centre_eV": -6.3, "lower_mark_eV": -8.2, "upper_mark_eV": -1.0}, "O 2p": {"electrons_per_atom": 4.9, "centre_eV": -4.77, "lower_mark_eV": -7.5, "upper_mark_eV": -3.0}}, "states_at_the_fermi_level_per_eV_per_atom": 0.34, "mean_states_per_eV_per_atom_in_ranges_from_the_fermi_level": {"−1.5 to 0 eV": 0.095, "−0.3 to 0 eV": 0.38, "0 to 0.3 eV": 0.27, "0 to 1.5 eV": 0.47}, "shares_at_the_fermi_level_percent": {"Re 5d": 57, "O 2p": 36, "Sr 4d": 3, "Ba 5d": 1, "the rest": 3}, "states_at_the_fermi_level_per_eV_per_atom_of_its_element": {"Ba 5d": 0.068, "Sr 4d": 0.06, "Re 5d": 1.35, "O 2p": 0.19}}, "ground_state": {"method": "r²SCAN", "program": "our DFT code", "energy_above_hull_meV_per_atom": 34, "magnetic_order": "antiferromagnetic", "kind_of_order_is_decided_in_this_method": false}, "notes_on_the_results": {"notes": ["Within 1.5 eV of the Fermi level the density of states, per eV and atom and averaged over about 0.1 eV, is highest (0.75) at +0.90 eV. It stays above half of that from +0.38 to +1.38 eV. Unaveraged, it is under 0.002, as in a gap or a very light band, from about −2.62 to −0.62 eV.", "The remaining notes are on the crystal's structure and ground state.", "The magnetic order is undecided, since the lowest states are too close to rank with confidence.", "In its magnetic order, a distortion strains the crystal by up to 0.3% and shifts atoms by up to 0.02 Å, which is averaged out in the structure that is given.", "The ground state's Fermi level lies about 0.7 eV above a gap of about 2.0 eV, with 4 electrons between them for every 28 atoms.", "The moments vanish in a run with spin–orbit coupling, so the magnetic order that is given may exist only without it."]}, "run_times": {"this_property": ["Our DFT code, r²SCAN single point with density of states, 2 runs (28 atoms, 196 k-points, 1,183-point k-mesh for the density of states, spin-polarised): 16 to 17 min each on 16 vCPUs (Intel Xeon).", "Of these, the runs added for the analysis of the shells (methods run: r²SCAN) used 4.5 vCPU-hours.", "Of these, the runs added for the analysis of the Fermi level (methods run: r²SCAN) used 4.3 vCPU-hours.", "A calculation may also rest on runs that weren't added for it."]}}